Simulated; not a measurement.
{"formula": "AuBiSb2", "space_group": "C2/m", "property": "plasma frequency and Fermi velocity", "method": {"name": "r²SCAN+rVV10", "program": "The DFT code and BoltzTraP2 26.3.1", "known_error": "In our tests on 28 metals, its plasma frequencies missed the measured ones by 13% in the median and were mostly too high, most of all in the magnets Fe and FeSn, at 1.7 and 2.6 times the measured."}, "notes": ["BoltzTraP2 interpolated the bands from 1403 irreducible k-points. The sums over the Fermi surface are at 300 K, without spin–orbit coupling. The plasma frequency is Drude's, unscreened. All electrons are taken to have one mean free path λ, which isn't calculated. Correlations that make electrons heavier are left out."], "structure": {"cell": {"a": 12.5, "b": 4.137, "c": 4.395, "beta": 109.17}, "sites": [["Au", "2a", 0, 0, 0], ["Bi", "2d", 0, 0.5, 0.5], ["Sb", "4i", 0.2311, 0, 0.205]], "relaxed_in": "r²SCAN+rVV10", "starting_structure": "a calculated one from the Alexandria database"}, "values": {"plasma_frequency_eV": 7.2, "rms_fermi_velocity_1e5_m_per_s": 11.4, "resistivity_times_mean_free_path_1e-16_ohm_m2": 11.5, "lowest_plasma_frequency_eV": 6.26, "highest_plasma_frequency_eV": 8.29, "resistivity_times_mean_free_path_along_best_axis_1e-16_ohm_m2": 8.82, "resistivity_times_mean_free_path_along_worst_axis_1e-16_ohm_m2": 15.1}, "ground_state": {"method": "r²SCAN+rVV10", "program": "dft", "energy_above_hull_meV_per_atom": 53, "magnetic_order": "none"}, "notes_on_the_results": {"notes": ["The plasma frequency is 8.29 eV at 2° from the normal to the bc plane, 6.90 along b and 6.26 at 2° from c, with a root mean square of 7.20. On their own k-mesh, these sums have 0.41 states per eV and atom at the Fermi level.", "The resistivity times λ is 8.82 × 10⁻¹⁶ Ω m² at 2° from the normal to the bc plane, 12.4 along b and 15.1 at 2° from c, with a harmonic mean of 11.5."]}, "run_times": {"this_property": ["r²SCAN+rVV10 single point with band energies (4 atoms, 450 k-points, bands at 195 k-points): 18 s on 4 vCPUs (AMD EPYC).", "r²SCAN+rVV10 single point with band energies, 4 runs (4 atoms, 450 k-points): from 7 s (bands at 524 k-points) to 14 s (bands at 1,403 k-points) on 16 vCPUs (AMD EPYC), summing to 43 s.", "BoltzTraP2, band interpolation and Boltzmann transport, 3 runs (4 atoms, 4 bands): from 10 s (195 irreducible k-points) to 18 s (1,403 irreducible k-points) on 4 vCPUs, summing to 38 s.", "Together these used 15 vCPU-minutes."]}}